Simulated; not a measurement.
{"material": "amorphous In₀.₈Nb₀.₂O₁.₇ on Si", "family": "amorphous insulators on silicon, germanium and other cubic channels", "design": {"channel": "Si", "host": "In", "guest": "Nb", "share": 0.2, "nitrogen": 0}, "what": "one cell of amorphous In₀.₈Nb₀.₂O₁.₇", "formula": "In32Nb8O68", "method": "Quenched from the melt with the learned potential PET-MAD, which also gave the vibrations, and relaxed with its cell in r²SCAN (our DFT code). The gap with vibrations is from one snapshot, so its difference from the gap at rest is noisy. A gap is at Γ. It passes over one filled level for every 20 anions, and up to as many empty ones that are spread over fewer than ten atoms. The optical permittivity is from r²SCAN in VASP.", "check_against_measurements": {"summary": "This method failed its check, against internal photoemission from one group on 12 channels and photoemission from seven groups on silicon. Between channels, a change in the insulator's conduction edge over the channel's valence edge was 0.68 eV off (root mean square), where 0.5 was allowed and predicting no change gives 0.70. A change of insulator was 0.69 eV off for electrons, against 0.64, and 0.87 for holes, against 0.92. Without silica, both were about twice as far off as predicting no change. Against internal photoemission, the conduction edges of insulators other than silica lay 0.5 eV too low on silicon, on average, and 0.5 eV too high on germanium. Barriers for holes were 0.7 eV too high on average, and Al₂O₃'s and HfO₂'s on silicon 0.9 to 2.3 eV too high. Nine of the alloy channels weren't compared, SiGe among them. The channel's gap, which the barrier for electrons subtracts, is unchecked, as are the density, the permittivity and the bonds.", "properties": {}}, "caveats": ["By our own rule, a cell is partly crystallised if its cations' strongest Bragg peak is over half a perfect crystal's. Glassy ones have 0.15 to 0.4 of it, and some lie between.", "The hybrid's gaps of these glasses can miss those of real films by about 2 eV either way. Silica's is 9.9 eV against a measured 8.9 (Afanas'ev and Stesmans, 2000)."], "quench_ps": 14.1, "partly_crystallised": false, "density_g_cm3": 6.228, "optical_permittivity_zz": 4.383, "gap_ev": {"r2scan": 2.089, "hse06": 3.07, "dielectric_dependent_pbe0": 3.602, "dielectric_dependent_pbe0_with_vibrations": 3.424}, "cations": {"In": {"anions_around": 5.562, "median_bond_angstrom": 2.168}, "Nb": {"anions_around": 6.0, "median_bond_angstrom": 1.99}}, "largest_force_left_ev_angstrom": 0.036, "structure_from_learned_potential": {"lattice_angstrom": [[11.422, 0.0, 0.0], [0.0, 11.422, 0.0], [0.0, 0.0, 11.422]], "sites_fractional": [["Nb", 0.8221, 0.6397, 0.2311], ["O", 0.8365, 0.6067, 0.0656], ["O", 0.89, 0.9627, 0.9915], ["In", 0.7674, 0.8862, 0.7489], ["In", 0.7491, 0.8684, 0.4128], ["Nb", 0.9482, 0.3056, 0.176], ["O", 0.7442, 0.4085, 0.5657], ["In", 0.7363, 0.8877, 0.0596], ["In", 0.3713, 0.3387, 0.9953], ["O", 0.4213, 0.4414, 0.8452], ["In", 0.2188, 0.2216, 0.2596], ["O", 0.7345, 0.5371, 0.7773], ["O", 0.7697, 0.6186, 0.3956], ["In", 0.9916, 0.5559, 0.989], ["In", 0.0963, 0.5618, 0.6647], ["In", 0.1391, 0.8183, 0.8872], ["Nb", 0.0086, 0.0403, 0.0635], ["O", 0.562, 0.5957, 0.5342], ["In", 0.3516, 0.328, 0.7067], ["O", 0.4116, 0.4183, 0.166], ["O", 0.6207, 0.9557, 0.5247], ["O", 0.9815, 0.4286, 0.4845], ["O", 0.5857, 0.1792, 0.4948], ["In", 0.5723, 0.3581, 0.526], ["O", 0.5481, 0.2624, 0.0298], ["O", 0.7859, 0.7985, 0.2134], ["In", 0.2546, 0.1025, 0.5129], ["O", 0.8927, 0.4585, 0.2552], ["O", 0.2685, 0.8147, 0.2196], ["O", 0.5238, 0.1905, 0.2716], ["O", 0.2298, 0.4733, 0.0239], ["O", 0.0019, 0.9456, 0.2081], ["O", 0.607, 0.4902, 0.9831], ["O", 0.6552, 0.0546, 0.0528], ["In", 0.033, 0.0747, 0.7334], ["O", 0.3538, 0.1506, 0.6577], ["O", 0.9886, 0.3741, 0.0253], ["O", 0.0652, 0.1358, 0.9225], ["O", 0.9945, 0.2482, 0.7194], ["In", 0.0939, 0.7861, 0.1859], ["O", 0.1868, 0.5996, 0.2381], ["O", 0.4601, 0.9632, 0.238], ["O", 0.9807, 0.6758, 0.282], ["Nb", 0.5831, 0.6106, 0.3639], ["In", 0.3084, 0.8886, 0.3761], ["O", 0.1936, 0.0488, 0.339], ["O", 0.6314, 0.0005, 0.7857], ["Nb", 0.3058, 0.5473, 0.1443], ["O", 0.5931, 0.7718, 0.372], ["In", 0.4765, 0.105, 0.1147], ["O", 0.3299, 0.6202, 0.6741], ["O", 0.9202, 0.9101, 0.4451], ["In", 0.011, 0.8207, 0.5764], ["O", 0.061, 0.1681, 0.1723], ["O", 0.8785, 0.1672, 0.0768], ["In", 0.0767, 0.2961, 0.5561], ["O", 0.7444, 0.2558, 0.8756], ["O", 0.1809, 0.888, 0.523], ["O", 0.2631, 0.2577, 0.8683], ["O", 0.1216, 0.7415, 0.7192], ["O", 0.1854, 0.9746, 0.781], ["O", 0.0813, 0.7092, 0.02], ["In", 0.8165, 0.3738, 0.4053], ["O", 0.5485, 0.7134, 0.7943], ["O", 0.3873, 0.6582, 0.0572], ["O", 0.0984, 0.3678, 0.2408], ["O", 0.3087, 0.1909, 0.0997], ["O", 0.0377, 0.5028, 0.8278], ["In", 0.7786, 0.587, 0.6049], ["In", 0.6808, 0.6428, 0.9214], ["In", 0.5301, 0.0821, 0.6469], ["In", 0.3994, 0.6205, 0.8507], ["O", 0.9372, 0.9257, 0.7123], ["O", 0.191, 0.5729, 0.4845], ["In", 0.4138, 0.8373, 0.1113], ["Nb", 0.5571, 0.0647, 0.3698], ["O", 0.3205, 0.7844, 0.8634], ["In", 0.6298, 0.395, 0.8225], ["O", 0.6477, 0.593, 0.205], ["In", 0.2802, 0.8285, 0.6675], ["O", 0.5716, 0.8116, 0.0224], ["O", 0.4177, 0.5836, 0.3429], ["O", 0.4013, 0.424, 0.5445], ["In", 0.5011, 0.8851, 0.8603], ["Nb", 0.3517, 0.5805, 0.5137], ["O", 0.7767, 0.791, 0.9021], ["In", 0.0654, 0.517, 0.3495], ["O", 0.9533, 0.6468, 0.5861], ["O", 0.2235, 0.2701, 0.4368], ["O", 0.5427, 0.2897, 0.7031], ["O", 0.6277, 0.4218, 0.3549], ["O", 0.1477, 0.9454, 0.0242], ["O", 0.6982, 0.0137, 0.3105], ["O", 0.734, 0.7702, 0.6065], ["In", 0.5483, 0.7906, 0.5858], ["O", 0.4027, 0.9917, 0.982], ["O", 0.1805, 0.3953, 0.6767], ["O", 0.3801, 0.7579, 0.502], ["In", 0.249, 0.0807, 0.9263], ["In", 0.5982, 0.4153, 0.1599], ["In", 0.0051, 0.0544, 0.3669], ["O", 0.0672, 0.1091, 0.5447], ["O", 0.7558, 0.3233, 0.1401], ["O", 0.4406, 0.9104, 0.6856], ["Nb", 0.7222, 0.2049, 0.0228], ["O", 0.4087, 0.0169, 0.4564], ["O", 0.9071, 0.223, 0.3337], ["In", 0.081, 0.3254, 0.859]]}, "structure_after_r2scan": {"lattice_angstrom": [[11.27, 0.25, -0.024], [0.25, 11.564, 0.25], [-0.024, 0.25, 11.273]], "sites_fractional": [["Nb", 0.8239, 0.6343, 0.2047], ["O", 0.859, 0.6038, 0.0506], ["O", 0.9018, 0.9636, 0.9941], ["In", 0.7516, 0.8904, 0.7199], ["In", 0.7511, 0.86, 0.418], ["Nb", 0.9489, 0.3039, 0.1738], ["O", 0.7411, 0.397, 0.5632], ["In", 0.7366, 0.8928, 0.0411], ["In", 0.3553, 0.3568, 0.0018], ["O", 0.4281, 0.4357, 0.8365], ["In", 0.2247, 0.2159, 0.2743], ["O", 0.744, 0.5197, 0.7664], ["O", 0.7698, 0.6003, 0.3983], ["In", 0.0688, 0.5519, 0.0126], ["In", 0.116, 0.5691, 0.6857], ["In", 0.1327, 0.835, 0.8916], ["Nb", 0.0188, 0.046, 0.0616], ["O", 0.5473, 0.5813, 0.53], ["In", 0.3472, 0.3259, 0.7072], ["O", 0.4106, 0.4387, 0.1647], ["O", 0.6414, 0.9422, 0.5582], ["O", 0.9669, 0.4305, 0.4844], ["O", 0.5834, 0.1713, 0.4991], ["In", 0.5698, 0.3512, 0.5233], ["O", 0.5488, 0.2761, 0.0341], ["O", 0.7875, 0.7937, 0.1979], ["In", 0.2428, 0.079, 0.5369], ["O", 0.8906, 0.4573, 0.247], ["O", 0.2658, 0.7849, 0.2322], ["O", 0.5084, 0.1887, 0.272], ["O", 0.264, 0.5243, 0.9962], ["O", 0.0083, 0.9502, 0.2117], ["O", 0.604, 0.5054, 0.9726], ["O", 0.6572, 0.0626, 0.0594], ["In", 0.0046, 0.0814, 0.7316], ["O", 0.3398, 0.1385, 0.6876], ["O", 0.0145, 0.3748, 0.0337], ["O", 0.0652, 0.1383, 0.9113], ["O", 0.9798, 0.2574, 0.7129], ["In", 0.082, 0.7857, 0.1938], ["O", 0.1644, 0.5735, 0.1944], ["O", 0.4341, 0.9692, 0.2382], ["O", 0.974, 0.6706, 0.2858], ["Nb", 0.6024, 0.61, 0.3697], ["In", 0.3117, 0.8892, 0.3747], ["O", 0.1944, 0.0446, 0.3486], ["O", 0.6255, 0.0019, 0.7989], ["Nb", 0.3295, 0.5832, 0.1811], ["O", 0.5952, 0.7699, 0.3823], ["In", 0.4717, 0.112, 0.1076], ["O", 0.3091, 0.6118, 0.6755], ["O", 0.9223, 0.9049, 0.442], ["In", 0.0128, 0.8212, 0.5837], ["O", 0.0652, 0.1646, 0.1763], ["O", 0.8853, 0.1754, 0.0677], ["In", 0.0747, 0.297, 0.5524], ["O", 0.7386, 0.2562, 0.8706], ["O", 0.1847, 0.8885, 0.5284], ["O", 0.2561, 0.2719, 0.8732], ["O", 0.1163, 0.7483, 0.7324], ["O", 0.1697, 0.9776, 0.7672], ["O", 0.0684, 0.7301, 0.0227], ["In", 0.8107, 0.3688, 0.398], ["O", 0.5433, 0.7019, 0.793], ["O", 0.4031, 0.6771, 0.0723], ["O", 0.0926, 0.3537, 0.2636], ["O", 0.3108, 0.212, 0.1122], ["O", 0.0397, 0.5082, 0.84], ["In", 0.8137, 0.5624, 0.5983], ["In", 0.7073, 0.6336, 0.8996], ["In", 0.5246, 0.0791, 0.6577], ["In", 0.3979, 0.6115, 0.8783], ["O", 0.9243, 0.931, 0.7062], ["O", 0.2023, 0.5743, 0.4524], ["In", 0.392, 0.8587, 0.1036], ["Nb", 0.5464, 0.0689, 0.376], ["O", 0.3193, 0.785, 0.8701], ["In", 0.6193, 0.3959, 0.8152], ["O", 0.6515, 0.596, 0.1998], ["In", 0.2835, 0.8155, 0.675], ["O", 0.5642, 0.8325, 0.0321], ["O", 0.4187, 0.5948, 0.3309], ["O", 0.3952, 0.4204, 0.5397], ["In", 0.502, 0.8759, 0.8619], ["Nb", 0.3531, 0.58, 0.513], ["O", 0.7649, 0.7971, 0.8851], ["In", 0.0609, 0.5132, 0.3483], ["O", 0.9778, 0.6429, 0.5802], ["O", 0.2325, 0.2508, 0.4575], ["O", 0.5366, 0.2793, 0.7001], ["O", 0.6218, 0.418, 0.3483], ["O", 0.1653, 0.956, 0.0257], ["O", 0.6841, 0.0037, 0.3176], ["O", 0.7437, 0.7425, 0.6008], ["In", 0.5522, 0.7736, 0.5966], ["O", 0.4011, 0.0088, 0.97], ["O", 0.1734, 0.3945, 0.6713], ["O", 0.3844, 0.7535, 0.5072], ["In", 0.2549, 0.0889, 0.8809], ["In", 0.5987, 0.4257, 0.15], ["In", 0.002, 0.0545, 0.3678], ["O", 0.0518, 0.1108, 0.5451], ["O", 0.7581, 0.3266, 0.1371], ["O", 0.4391, 0.9044, 0.6866], ["Nb", 0.7208, 0.2086, 0.0228], ["O", 0.4111, 0.0119, 0.4689], ["O", 0.8979, 0.2176, 0.3313], ["In", 0.0662, 0.327, 0.8531]]}, "run_times": ["r²SCAN and HSE06 on the channel's crystal in our DFT code (8 atoms): 26 s on 16 vCPUs (Intel Xeon).", "melt, quench and vibrations of the glass with PET-MAD, 6 runs (108 atoms): 2,076 to 2,560 s each on 4 vCPUs (AMD EPYC).", "r²SCAN relaxation of the glass in our DFT code, 6 runs (108 atoms): 312 to 765 s each on 16 vCPUs (AMD EPYC, Intel Xeon).", "levels of the glass in our DFT code, once with HSE06 and twice with dielectric-dependent PBE0, 6 runs (108 atoms): 258 to 495 s each on 16 vCPUs (AMD EPYC).", "melt and quench of the insulator on the channel with PET-MAD, 10 runs (228 atoms): 718 to 1,462 s each on 16 vCPUs (AMD EPYC, Intel Xeon).", "r²SCAN relaxation of the stack in our DFT code, 10 runs (228 atoms): 144 to 581 s each on 16 vCPUs (AMD EPYC, Intel Xeon)."]}